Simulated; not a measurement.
{"formula": "BaV8O16", "space_group": "P-1", "property": "band gap and magnetic moments under pressure", "method": {"name": "r²SCAN+U (U = 1 eV on V), from cells of slightly less and more volume with the shape and atoms relaxed, at 0 K", "program": "dft", "known_error": "In our tests of r²SCAN on nine mostly stiff crystals without moments, the gap's dE/d ln V was on average 1.0 eV from the measured one and its dE/dP 7 meV per GPa, though a soft crystal's error per GPa can be many times that, and those tests say nothing of a magnet's slopes."}, "notes": ["The remaining notes are on the crystal's structure and ground state.", "In our tests on oxides, the gap in r²SCAN with a U missed measured ones by 0.5 eV on average, and was about as often too wide as too narrow.", "r²SCAN+U can choose the wrong magnetic order, or give one to a crystal that really has none."], "caution": "The crystal's structure or ground state is in some doubt; see the notes after the results.", "values": {"gap_slope_with_pressure_meV_per_GPa": -12.2, "gap_slope_with_log_volume_eV": 1.73, "least_direct_gap_slope_with_log_volume_eV": null, "log_moment_slope_with_log_volume": 0.34, "hydrostatic_bulk_modulus_GPa": 142}, "structure": {"cell": {"a": 6.013, "b": 7.064, "c": 7.16, "alpha": 87.21, "beta": 78.24, "gamma": 77.89}, "sites": [["Ba", "1a", 0, 0, 0], ["V", "2i", 0.0842, 0.5023, 0.1793], ["V", "2i", 0.1723, 0.8154, 0.5004], ["V", "2i", 0.3361, 0.1856, 0.4885], ["V", "2i", 0.4204, 0.488, 0.8208], ["O", "2i", 0.0228, 0.2958, 0.6354], ["O", "2i", 0.1454, 0.0408, 0.3585], ["O", "2i", 0.161, 0.6369, 0.7042], ["O", "2i", 0.1613, 0.3538, 0.9615], ["O", "2i", 0.3217, 0.6439, 0.0523], ["O", "2i", 0.3265, 0.3671, 0.301], ["O", "2i", 0.3481, 0.9556, 0.6388], ["O", "2i", 0.4794, 0.7011, 0.3797]], "relaxed_in": "r²SCAN+U (U = 1 eV on V)", "starting_structure": "a calculated one from the Alexandria database"}, "ground_state": {"method": "r²SCAN+U", "program": "dft", "energy_above_hull_meV_per_atom": 5, "band_gap_eV": 0.23, "magnetic_order": "ferromagnetic", "kind_of_order_is_decided_in_this_method": false}, "notes_on_the_results": {"notes": ["With 1% less and more volume (steps of 0.01 in ln V), and the shape and atoms relaxed, in the same magnetic order, the pressure changes by +1.42 and −1.42 GPa, which is a bulk modulus of 142 GPa. Each 1% of volume changes a by 0.26%, b by 0.35% and c by 0.36%, and the angles too.", "The r²SCAN+U gap changes by −18 meV when squeezed and by +16 meV when stretched, so dE/d ln V is 1.73 eV and dE/dP is −12.2 meV per GPa.", "The least direct gap is given no slope, since the cell folds the bands of a smaller one.", "The integral of the spin density's size, which is 0.46 μB per atom, changes by −0.34% when squeezed and by +0.34% when stretched, so d ln m/d ln V is 0.34. The net moment doesn't change.", "The remaining notes are on the crystal's structure and ground state.", "The magnetic order is undecided, since the lowest states are too close to rank with confidence.", "The gap depends on the order: in r²SCAN+U and on the same k-points, another state, with opposed spins and no net moment, has a gap that is 0.25 eV wider."]}, "run_times": {"this_property": ["r²SCAN+U relaxation in a fixed cell, 11 runs (25 atoms, 144 k-points, spin-polarised): from 1.9 min (5 steps) to 6.5 min (9 steps) on 16 vCPUs, summing to 38 min.", "r²SCAN+U single point with band energies, 3 runs (25 atoms, 144 k-points, spin-polarised): from 58 s to 69 s (both of those: bands at 253 k-points) on 16 vCPUs (AMD EPYC), summing to 3.2 min.", "Together these used 11 vCPU-hours."]}}